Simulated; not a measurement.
{"formula": "C9H11AlN2", "space_group": "C2/m", "property": "band gap", "method": {"name": "HSE06, without phonons or spin–orbit coupling, but for the values that name the coupling", "program": "dft", "known_error": ""}, "notes": ["Coordinates of k are in the reciprocal axes of the conventional cell."], "structure": {"cell": {"a": 15.699, "b": 7.199, "c": 8.384, "beta": 111}, "sites": [["N", "4i", 0.0648, 0, 0.3849], ["N", "4i", 0.1131, 0, 0.5567], ["H", "4i", 0.0962, 0, 0.1615], ["H", "4i", 0.2754, 0, 0.854], ["H", "4i", 0.3049, 0, 0.2766], ["H", "4i", 0.4258, 0, 0.8249], ["H", "4i", 0.4415, 0, 0.5435], ["H", "8j", 0.0648, 0.2484, 0.9616], ["H", "8j", 0.074, 0.353, 0.7798], ["H", "8j", 0.1702, 0.2502, 0.9332], ["Al", "4i", 0.0659, 0, 0.738], ["C", "4i", 0.1219, 0, 0.2995], ["C", "4i", 0.2033, 0, 0.5779], ["C", "4i", 0.212, 0, 0.4153], ["C", "4i", 0.2806, 0, 0.7285], ["C", "4i", 0.2983, 0, 0.4009], ["C", "4i", 0.3646, 0, 0.7112], ["C", "4i", 0.3736, 0, 0.5494], ["C", "8j", 0.0966, 0.2338, 0.8654]], "relaxed_in": "r²SCAN+rVV10", "starting_structure": "a measured one from the Crystallography Open Database"}, "values": {"band_gap_eV": 3.84, "gap_type": "indirect", "valence_top_at": "zone-boundary point k = (1, 0, −0.5)", "conduction_bottom_at": "zone-boundary point k = (0, 0, 0.5)", "least_direct_gap_eV": 3.95, "least_direct_gap_at": "zone-boundary point k = (1, 0, −0.5)", "band_gap_with_spin_orbit_eV": 3.84}, "ground_state": {"method": "r²SCAN+rVV10", "program": "dft", "energy_above_hull_meV_per_atom": 221, "band_gap_eV": 3.08, "magnetic_order": "none"}, "notes_on_the_results": {"notes": ["Spin–orbit coupling doesn't change the gap in r²SCAN on this structure, and so is taken not to change HSE06's."]}, "run_times": {"this_property": ["HSE06 single point with band energies (46 atoms, 15 k-points, bands at 5 k-points): 20 s on 16 vCPUs (AMD EPYC).", "r²SCAN single point, 2 runs (46 atoms): 7 s (30 k-points) and 7 s (96 k-points) on 16 vCPUs (AMD EPYC).", "r²SCAN single point with band energies, 3 runs (46 atoms, 30 k-points): from 8 s (bands at 33 k-points) to 13 s (bands at 64 k-points) on 16 vCPUs (AMD EPYC), summing to 33 s.", "r²SCAN+SOC single point with band energies (46 atoms, 30 k-points, with a search for the band edges over many further k-points): 24 s on 16 vCPUs (AMD EPYC).", "Together these used 24 vCPU-minutes.", "Of these, the runs added for a study of the band edges with spin–orbit coupling (methods run: r²SCAN, r²SCAN+SOC) used 19 vCPU-minutes.", "A calculation may also rest on runs that weren't added for it."]}}